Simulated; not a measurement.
{"formula": "La3Se5", "space_group": "P6_3/mcm", "property": "Bader charges", "method": {"name": "r²SCAN+rVV10, with Bader's analysis of the density", "program": "our DFT code", "known_error": "In our tests on over 100 crystals, our DFT code's and VASP's mean charges of an element differed by 0.01 e in the median, and by about 0.3 e at most, in perchlorates, where our DFT code's match a calculation with all the electrons."}, "notes": ["Sites are numbered by element in the order of the structure's list, and are given only where an element's atoms differ by 0.05 e or more.", "A Bader charge is not an oxidation state: in a salt it's usually smaller, and in an alloy it also counts how the atoms share the space.", "Our own script averages the atoms' charges, and gives any maximum of the density on a bond between two like atoms of a non-metal or metalloid to those atoms.", "Electrons between the atoms, as in an electride, count as an atom's unless the density has a maximum there."], "structure": {"cell": {"a": 9.07, "c": 5.99}, "sites": [["La", "6g", 0.3648, 0, 0.25], ["Se", "4d", "1/3", "2/3", 0], ["Se", "6g", 0.722, 0, 0.25]], "relaxed_in": "r²SCAN+rVV10", "starting_structure": "a calculated one from the Alexandria database"}, "values": {"mean_charges_e": {"La": 1.82, "Se": -1.09}, "charges_of_unlike_sites_e": {"Se1": -0.93, "Se2": -1.2}, "mean_basin_volumes_Å3": {"La": 21.0, "Se": 30.1}}, "ground_state": {"method": "r²SCAN+rVV10", "program": "our DFT code", "energy_above_hull_meV_per_atom": 44, "magnetic_order": "none"}, "run_times": {"this_property": ["Our DFT code, r²SCAN+rVV10 single point with Bader charges (16 atoms, 324 k-points): 16 s on 16 vCPUs (AMD EPYC)."]}}